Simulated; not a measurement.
{"formula": "Mg2OSe", "space_group": "Pmmn", "property": "surface energy and band edges", "of": {"face": "(1 0 0)", "termination": "Mg2OSe, with Mg2OSe at 1.84 Å beneath it as cut"}, "method": {"name": "r²SCAN on a slab, with HSE06 for the band edges that are marked so", "program": "dft", "known_error": "In our tests on ten faces, ionisation energies were on average 0.4 eV off in HSE06 and 0.8 in r²SCAN, and up to 1.1 and 1.7 too low (MgO), and seven faces' affinities 0.3 and 0.4 eV off on average, and up to 0.9 and 1.2; the surface energy is untested."}, "notes": ["The band edges are the crystal's own, and leave out the face's states in the gap.", "The cut breaks 18.3 Mg–Se (2.74 to 2.97 Å) and 6.1 Mg–O (2.09 Å) bonds per nm², for the two new faces together.", "The slab is bare and stoichiometric. A learned potential (PET-OMat) chose its cut and starting positions, from which r²SCAN relaxed it, with its middle held. A reconstruction may have been missed.", "The remaining notes are on the crystal's structure and ground state.", "The gap in r²SCAN is typically 20 to 30% too narrow, by our tests."], "caution": "Some of these results are doubtful; see the notes after them.", "values": {"surface_energy_J_per_m2": 1.03, "ionisation_energy_eV": 5.27, "electron_affinity_eV": 1.92, "ionisation_energy_hse06_eV": 5.52, "electron_affinity_hse06_eV": 1.95, "gap_at_face_eV": 2.31, "filled_surface_states_above_valence_top_eV": 0.23, "empty_surface_states_below_conduction_bottom_eV": 0.82, "tensile_surface_stress_averaged_over_directions_N_per_m": 0.9, "outer_atoms_move_out_from_slab_middle_A": {"Mg": {"least": -0.35, "greatest": -0.19}, "O": -0.12, "Se": 0.16}}, "structure": {"origin_choice": 2, "cell": {"a": 3.684, "b": 4.047, "c": 8.092}, "sites": [["Mg", "2a", 0.25, 0.25, 0.1697], ["Mg", "2b", 0.25, 0.75, 0.4538], ["O", "2a", 0.25, 0.25, 0.4237], ["Se", "2a", 0.25, 0.25, 0.8339]], "relaxed_in": "r²SCAN", "starting_structure": "a calculated one from the Alexandria database", "slab": {"atoms": 40, "thickness_A": 18.4, "surface_cell": {"a": 4.05, "b": 8.09, "gamma": 90.0}}}, "ground_state": {"method": "r²SCAN", "program": "dft", "energy_above_hull_meV_per_atom": 71, "magnetic_order": "none"}, "notes_on_the_results": {"notes": ["The surface stress isn't converged with thickness: a thinner slab gives 0.6 N/m."]}, "run_times": {"this_property": ["The learned potential PET-OMat, first guess at the structure, which DFT may not use (8 atoms): 12 s on 4 vCPUs (Intel Xeon).", "The learned potential PET-OMat, screening and relaxations of candidate slabs, 3 runs (at most 128 atoms): from 24 s (1 face) to 1.9 min (13 faces) on 16 vCPUs, summing to 2.7 min.", "r²SCAN relaxation in a fixed cell (16 atoms, 20 k-points, cell with vacuum, 4 steps): 10 s on 4 vCPUs (AMD EPYC 9R45).", "r²SCAN single point, 2 runs: 4 s (8 atoms, 90 k-points) and 24 s (16 atoms, 30 k-points, cell with vacuum) on 4 vCPUs (AMD EPYC).", "r²SCAN relaxation in a fixed cell, 5 runs (cell with vacuum): from 6 s (24 atoms, 10 k-points, 6 steps) to 26 s (40 atoms, 8 k-points, 6 steps) on 16 vCPUs, summing to 85 s.", "r²SCAN single point, 8 runs: from 7 s (8 atoms, 108 k-points) to 27 s (24 atoms, 18 k-points, cell with vacuum) on 4 vCPUs (Intel Xeon), summing to 2.3 min.", "r²SCAN single point, 2 runs (40 atoms, cell with vacuum): 15 s (15 k-points) and 22 s (18 k-points) on 16 vCPUs (Intel Xeon).", "r²SCAN single point with band energies, 3 runs (cell with vacuum): from 22 s (24 atoms, 30 k-points, bands at 39 k-points) to 56 s (40 atoms, 15 k-points, bands at 26 k-points) on 16 vCPUs (Intel Xeon), summing to 2.1 min.", "r²SCAN single point with band energies, 2 runs (8 atoms, bands at 1 k-point): 8 s (75 k-points) and 8 s (64 k-points) on 4 vCPUs (Intel Xeon).", "HSE06 single point with band energies (8 atoms, 75 k-points, bands at 3 k-points): 15 s on 16 vCPUs (Intel Xeon).", "HSE06 single point, 3 runs (cell with vacuum): from 18 s (16 atoms, 12 k-points) to 31 s (24 atoms, 6 k-points) on 16 vCPUs (Intel Xeon), summing to 78 s.", "Together these used 2.5 vCPU-hours.", "These runs were for 3 cuts of its faces together."]}}